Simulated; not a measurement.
{"formula": "Rb2K2RhO4", "space_group": "C2/m", "property": "magnetic ground state among collinear orders", "method": {"name": "r²SCAN", "program": "dft", "known_error": "On insulators without a U in our tests, it told rightly whether a magnet has a net moment or is an antiferromagnet in 124 of 135, missed measured ordered moments by 0.4 μB on average, and gave an order to 9 of 22 that really have none. Its competing phases and elements may have used any of our builds. Put on one zero, their energies agreed within 0.13 meV per atom in nine of ten, but about one magnetic run in fifty ended in another state."}, "notes": ["The moments are spins alone, and a site's is that within a sphere whose radius is about 0.4 of its atom's shortest bond. That holds only a third to three quarters of a 4d or 5d ion's spin."], "caution": "Some of these results are doubtful; see the notes after them.", "structure": {"cell": {"a": 9.072, "b": 6.382, "c": 6.383, "beta": 103.23}, "sites": [["Rb", "4i", 0.1898, 0, 0.5879], ["K", "4i", 0.3726, 0, 0.1241], ["Rh", "2a", 0, 0, 0], ["O", "8j", 0.1008, 0.2114, 0.1928]], "relaxed_in": "r²SCAN", "starting_structure": "a calculated one, made by putting other elements into a structure from the Materials Project or the Crystallography Open Database and relaxing it with the learned potential PET-OMat"}, "values": {"magnetic_order": "antiferromagnetic", "kind_of_order_is_decided_in_this_method": true, "net_moment_μB_per_formula_unit": 0.0, "site_moments_μB": {"Rh": [1.34, -1.34], "O": [0.29, -0.29]}, "list_of_orders": [{"order": "the ground state's order (spins opposed in half of the Rh–Rh pairs at 5.55 Å and half at 6.38 Å)", "energy_meV_per_magnetic_atom": -1.3}, {"order": "spins opposed in half of the Rh–Rh pairs at 5.55 Å and all at 6.38 Å", "energy_meV_per_magnetic_atom": -0.9}, {"order": "spins opposed in all of the Rh–Rh pairs at 5.55 Å and none at 6.38 Å", "energy_meV_per_magnetic_atom": -0.3}, {"order": "parallel spins", "energy_meV_per_magnetic_atom": 0}]}, "ground_state": {"method": "r²SCAN", "program": "dft", "energy_above_hull_meV_per_atom": 0}, "notes_on_the_results": {"notes": ["By their coarse meshes of k-points, the list's energies can be several meV off.", "Spins are opposed in half of the Rh–Rh pairs at 5.55 Å and in half at 6.38 Å. The spins form alternating (110) layers, 5.2 Å apart.", "This is the lowest state found from seven collinear starts. The list's distances and energies, per Rh, are from rougher runs with fewer k-points, on the structure relaxed from parallel spins. With the full k-points, and relaxed only where that promised a gain, this state lies 1.3 meV per Rh below parallel spins. Relaxing this order promised next to no gain, so its structure is the one to which the parallel start relaxed. The list leaves out further states, from +0.1 up.", "Without a U, the gap in r²SCAN of a compound with moments on an open d shell can be several times too narrow.", "The ground state leaves out spin–orbit coupling, which is strong on Rh, and can change or remove the moments, and with them the order and any gap."]}}